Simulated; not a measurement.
{"formula": "BaZrO3", "space_group": "Pm-3m", "property": "each d shell's own U and V, and the gap and moments with them", "method": {"name": "linear response for U and V in r²SCAN, starting from the crystal as relaxed in r²SCAN", "program": "dft", "settings": {"element": "Zr"}, "run_in": "r²SCAN+U+V", "as_run": ["The DFT code calculated U and V by linear response in r²SCAN, without spin and with no atom moved, and repeated that until they were self-consistent."], "by_quantity": ["band gap: r²SCAN with its own U and V"], "in_general": "U, the repulsion within a d shell, and V, that with the ligands' p shells, come from their occupations' response to shifted levels, self-consistently in r²SCAN, on the ground state's structure and magnetic order. A U belongs to its functional and orbitals, here the 2+ ions'. Gaps missed measured ones by 0.4 eV on average in chlorides, bromides and chalcogenides, and 1 in oxides. MnF₂'s is over 3 eV too narrow. The DFT code calculates the states, their responses and each U and V. Our own scripts take means, gaps and orbitals' shares from its outputs, and the middle of any V that it gives only as a range.", "caveats": ["U and V are calculated, but the orbitals on which they act were chosen here partly for giving gaps nearer to some measured ones, perhaps including this crystal's."]}, "notes": ["The DFT code calculated U and V by linear response in r²SCAN, without spin and with no atom moved, and repeated that until they were self-consistent."], "values": {"mean_U_by_linear_response_in_r²SCAN_in_eV": 3.6, "mean_V_to_the_ligands_by_linear_response_in_r²SCAN_in_eV": 1.3, "band_gap_by_r²SCAN+U+V_in_eV": 4.64, "band_gap_by_r²SCAN+U_with_its_own_U_and_no_V_in_eV": 4.44, "largest_moment_of_an_atom_by_r²SCAN+U+V_in_μB": 0}, "structure": {"cell": {"a": 4.205}, "sites": [["Ba", "1a", 0, 0, 0], ["Zr", "1b", 0.5, 0.5, 0.5], ["O", "3c", 0, 0.5, 0.5]], "relaxed_in": "r²SCAN", "starting_structure": "a measured one from the Crystallography Open Database"}, "notes_on_the_results": {"notes": ["U: Zr 3.60 eV. V: Zr–O 1.30 eV at 2.10 Å.", "Raising the d levels of one Zr atom drives electrons out of its shell at 0.251 per eV with the potential held, and at 0.146 once the other electrons have responded. U is roughly the difference of those two rates' reciprocals.", "Occupations of the natural d orbitals, out of 1: Zr, 1.94 electrons, 0.26 × 2, 0.15 × 3 of each spin.", "Band gap: U and V give 4.64 eV, the same U alone gives 4.44 eV, and plain r²SCAN gives 3.70 eV.", "Within 0.3 eV of the k-mesh's band edges, the valence band is 97% O p, and the conduction band 87% Zr d. Here d is counted on the 2+ ions' orbitals."]}, "run_times": {"this_calculation": ["r²SCAN+U+V self-consistent Hubbard parameters by DFPT with ground states and bands (5 atoms, 3×3×3 k-mesh, 2×2×2 q-mesh): 39 s on 4 vCPUs (Intel Xeon)."]}}